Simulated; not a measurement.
{"formula": "RbScSe2", "space_group": "P6_3/mmc", "property": "Bader charges", "method": {"name": "r²SCAN+rVV10, with Bader's analysis of the density", "program": "our DFT code", "known_error": "In our tests on over 100 crystals, our DFT code's and VASP's mean charges of an element differed by 0.01 e in the median, and by about 0.3 e at most, in perchlorates, where our DFT code's match a calculation with all the electrons."}, "notes": ["A Bader charge is not an oxidation state: in a salt it's usually smaller, and in an alloy it also counts how the atoms share the space.", "Our own script averages the atoms' charges, and gives any maximum of the density on a bond between two like atoms of a non-metal or metalloid to those atoms.", "The remaining notes are on the crystal's structure and ground state.", "The gap in r²SCAN+rVV10 is typically 20 to 30% too narrow, by our tests."], "structure": {"cell": {"a": 3.993, "c": 15.685}, "sites": [["Rb", "2c", "1/3", "2/3", 0.25], ["Sc", "2a", 0, 0, 0], ["Se", "4f", "1/3", "2/3", 0.594]], "relaxed_in": "r²SCAN+rVV10", "starting_structure": "a calculated one from the Alexandria database"}, "values": {"mean_charges_e": {"Rb": 0.78, "Sc": 1.83, "Se": -1.3}, "mean_basin_volumes_Å3": {"Rb": 27.1, "Sc": 11.0, "Se": 35.1}}, "ground_state": {"method": "r²SCAN+rVV10", "program": "our DFT code", "energy_above_hull_meV_per_atom": 0, "magnetic_order": "none"}, "run_times": {"this_property": ["Our DFT code, r²SCAN+rVV10 single point with Bader charges (8 atoms, 300 k-points): 20 s on 4 vCPUs (Intel Xeon)."]}}